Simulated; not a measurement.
{"formula": "ZnMn2O4", "space_group": "I4_1/amd", "property": "effective masses", "method": {"name": "r²SCAN+U without spin–orbit coupling or phonons, as the bare bands' conductivity masses, averaged over each edge's carriers at 300 K", "program": "The DFT code and BoltzTraP2 26.3.1", "known_error": "We have no test on magnets, whose masses depend strongly on the functional and the U."}, "notes": ["A carrier's mass is the harmonic mean over directions.", "The distance to the next band is the least at one k-point, among the states within 0.1 eV of the edge.", "The masses are averaged over magnetic domains.", "The moments are held in their order, which a real crystal may have lost at 300 K. Another order, even of nearly the same energy, can halve or double a heavy mass.", "These masses can depend strongly on the U, and with the same U two codes differed by a quarter in one of our tests. Real carriers in such a crystal may hop as small polarons, which are left out.", "Coordinates of k are in the reciprocal axes of the conventional cell.", "The remaining notes are on the crystal's structure and ground state.", "In our tests on oxides, the gap in r²SCAN with a U missed measured ones by 0.5 eV on average, and was about as often too wide as too narrow.", "r²SCAN+U can choose the wrong magnetic order, or give one to a crystal that really has none."], "caution": "Some of these results are doubtful; see the notes after them.", "values": {"electron_mass_mₑ": 1.2, "electron_masses_by_direction_mₑ": {"in the ab plane": 0.95, "along c": 3.2}, "electron_density_of_states_mass_mₑ": 2.1, "effective_density_of_conduction_states_at_300_K_per_cm3": 7.4e+19, "conduction_bottom_at": "near k = (0.48, 0.48, 0.55)", "distance_to_the_next_conduction_band_of_its_spin_eV": 0.08, "hole_mass_mₑ": 2.2, "hole_masses_by_direction_mₑ": {"in the ab plane": 4.5, "along c": 1.1}, "hole_density_of_states_mass_mₑ": 5.1, "effective_density_of_valence_states_at_300_K_per_cm3": 2.9e+20, "valence_top_at": "near k = (0.33, 0.33, 0.44)", "distance_to_the_next_valence_band_of_its_spin_eV": 0.12}, "structure": {"origin_choice": 2, "cell": {"a": 5.721, "c": 9.265}, "sites": [["Zn", "4a", 0, 0.75, 0.125], ["Mn", "8d", 0, 0, 0.5], ["O", "16h", 0, 0.0237, 0.2546]], "relaxed_in": "r²SCAN+U (U = 1.7 eV on Mn)", "starting_structure": "a measured one from the Crystallography Open Database"}, "ground_state": {"method": "r²SCAN+U", "program": "dft", "energy_above_hull_meV_per_atom": 0, "magnetic_order": "antiferromagnetic"}, "notes_on_the_results": {"notes": ["The valence band comes within 0.02 eV of its top at a point near k = (0.29, 0.29, 0.4) too.", "HSE06 puts the conduction bottom near k = (0.5, 0.5, 0.29), so the electrons' masses may differ from these.", "The gap of these bands, 1.48 eV, is well under HSE06's, 2.93, but HSE06 can overstate the gaps of such compounds, so either may be the nearer.", "The remaining notes are on the crystal's structure and ground state.", "In its magnetic order, a distortion strains the crystal by up to 0.4%, which is averaged out in the structure that is given."]}, "run_times": {"this_property": ["r²SCAN+U single point with band energies, 6 runs (14 atoms, 245 k-points, spin-polarised): from 11 s (bands at 2 k-points) to 42 s (bands at 320 k-points) on 16 vCPUs (AMD EPYC), summing to 2.4 min.", "BoltzTraP2, band interpolation and Boltzmann transport (14 atoms, 8 bands, 609 irreducible k-points): 10 s on 4 vCPUs (Intel Xeon).", "Together these used 39 vCPU-minutes."]}}